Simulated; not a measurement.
{"formula": "CuCrHfS4", "space_group": "Imma", "property": "lattice thermal conductivity", "of": {"temperature_K": 300}, "method": {"name": "the phonons' Boltzmann equation with three-phonon, four-phonon and isotope scattering but none by spins, and wave-like tunnelling between branches, on forces from r²SCAN", "program": "The DFT code, phono3py 4.13 and FourPhonon 1.3, with our own scripts for the force constants", "known_error": "In our test of r²SCAN near 300 K on 44 crystals that are bonded in three dimensions, it lay typically 13% above single crystals' measured values and 50% above polycrystals', and one in ten was off by a factor of 2. None of those was a metal or a magnet, or held hydrogen."}, "notes": ["The crystal is taken as perfectly ordered, and any mixing of its elements on one kind of site, as in a solid solution, would usually lower the conductivity, and greatly if their masses differ widely.", "The conductivity is a mean over directions, for the perfect lattice as it is at 0 K, whether or not that survives to this temperature.", "The forces are those of the antiferromagnetic state that was calculated, at 0 K. Heat that the spins carry is left out, and so is their scattering of phonons. That scattering would lower the lattice's part, above all where the spins are disordered. In our test at 300 K, MnF₂, MnO and MnTe, and NiO and Fe₂O₃ with a U, came out at 0.7 to 1.4 times their measured conductivities, but Cr₂O₃ at 3.4 times.", "The strongest bonds set the cubic forces' share, which says little of a loosely held atom.", "The carriers' medians are weighted by the heat that each mode carries, and that of the free path needn't be the product of the other two. These medians follow whichever modes still carry the heat, so more scattering can raise them.", "Branches are counted from the lowest at each wavevector.", "The phonons' mesh has 490 wavevectors, and a listed mode's share of the heat is that of all its equivalent wavevectors together. The modes nearest Γ also stand for the longer waves that the mesh misses, so their shares, and those of the lowest frequencies, depend on the mesh.", "Tunnelling between branches is in the conductivity, and is left out of the shares of the heat and of the medians.", "An element's sites are numbered in the order in which the structure lists them.", "The heat capacity and the diffusivity too are the vibrations' alone.", "Wavevectors q are in the reciprocal axes of the conventional cell.", "The values leave out spin–orbit coupling.", "The remaining notes are on the crystal's structure and ground state.", "r²SCAN can choose the wrong magnetic order, or give one to a crystal that really has none."], "caution": "Some of these results are doubtful; see the notes after them.", "values": {"conductivity_W_per_m_K": 7.0, "conductivity_by_axis_W_per_m_K": {"a": 7.5, "b": 7.6, "c": 5.8}, "isotopically_pure_conductivity_W_per_m_K": 7.0, "conductivity_in_100_nm_grains_W_per_m_K": 3.3, "conductivity_by_axis_within_one_100_nm_grain_W_per_m_K": {"a": 3.8, "b": 3.7, "c": 2.2}, "frequency_below_which_heat_is_carried_in_100_nm_grains_cm-1": {"50%": 54, "90%": 183}, "percent_of_heat_by_the_lowest_three_branches_in_100_nm_grains": 58, "lattice_thermal_diffusivity_mm2_per_s": 3.5, "isochoric_heat_capacity_MJ_per_m3_K": 1.99, "heat_carriers": {"median_free_path_nm": 130, "median_speed_km_per_s": 2.5, "median_lifetime_ps": 50, "percent_of_heat_capacity_that_carries_half_the_heat": 0.38}, "frequency_below_which_heat_is_carried_cm-1": {"50%": 38, "90%": 121}, "percent_of_heat_by_frequency_cm-1": {"0 to 20": 16, "20 to 40": 39, "40 to 60": 22, "60 to 80": 6, "80 to 100": 5, "100 to 120": 2, "120 to 140": 2, "140 to 160": 2, "160 to 180": 0, "180 to 200": 1, "over 200": 4}, "percent_of_heat_by_branch": {"1": 27, "2": 33, "3": 19, "4": 1, "5": 5, "6": 3, "7 to 42": 12}, "modes_that_carry_the_most_heat": [{"branch": 3, "at": "q = (0, 1/7, 0)", "equivalent_wavevectors": 2, "frequency_cm-1": 34, "speed_km_per_s": 4.9, "lifetime_ps": 93, "percent_of_heat": 3.9}, {"branch": 2, "at": "q = (0, 1/7, 0)", "equivalent_wavevectors": 2, "frequency_cm-1": 20, "speed_km_per_s": 2.9, "lifetime_ps": 250, "percent_of_heat": 3.7}, {"branch": 3, "at": "q = (1/7, 0, 0)", "equivalent_wavevectors": 2, "frequency_cm-1": 36, "speed_km_per_s": 5.2, "lifetime_ps": 76, "percent_of_heat": 3.6}, {"branch": 2, "at": "q = (0, 0, 1/5)", "equivalent_wavevectors": 2, "frequency_cm-1": 20, "speed_km_per_s": 2.8, "lifetime_ps": 220, "percent_of_heat": 3.1}, {"branch": 3, "at": "q = (0, 0, 1/5)", "equivalent_wavevectors": 2, "frequency_cm-1": 32, "speed_km_per_s": 4.6, "lifetime_ps": 83, "percent_of_heat": 3.1}, {"branch": 1, "at": "q = (0, 0, 1/5)", "equivalent_wavevectors": 2, "frequency_cm-1": 18, "speed_km_per_s": 2.5, "lifetime_ps": 270, "percent_of_heat": 3.0}, {"branch": 2, "at": "q = (1/7, 1/7, 1/5)", "equivalent_wavevectors": 8, "frequency_cm-1": 34, "speed_km_per_s": 2.7, "lifetime_ps": 76, "percent_of_heat": 3.0}, {"branch": 1, "at": "q = (1/7, 1/7, 0)", "equivalent_wavevectors": 4, "frequency_cm-1": 26, "speed_km_per_s": 2.6, "lifetime_ps": 150, "percent_of_heat": 3.0}], "heat_capacity_weighted_anharmonic_linewidth_percent_of_frequency": 1.8, "cubic_forces_at_classical_thermal_displacements_percent_of_harmonic": 19, "four_phonon_percent_of_heat_carrying_phonons_scattering": 8, "tunnelling_percent_of_conductivity": 3}, "structure": {"cell": {"a": 7.211, "b": 7.183, "c": 10.086}, "sites": [["Cu", "4e", 0, 0.25, 0.6201], ["Cr", "4a", 0, 0, 0], ["Hf", "4c", 0.25, 0.25, 0.25], ["S", "8h", 0, 0.0028, 0.2425], ["S", "8i", 0.2301, 0.25, 0.9995]], "relaxed_in": "r²SCAN", "starting_structure": "a calculated one from the Materials Project"}, "ground_state": {"method": "r²SCAN", "program": "dft", "energy_above_hull_meV_per_atom": 0, "magnetic_order": "antiferromagnetic"}, "notes_on_the_results": {"notes": ["The force constants were fitted to the forces in 50 randomly displaced supercells, without the long-range forces of Born charges, which couldn't be calculated.", "The conductivity would be 9% higher without four-phonon scattering, and unchanged in the relaxation-time approximation.", "Our own correction for the longest sound waves, which phono3py's mesh samples poorly, gives 19% of the conductivity.", "The grains' walls are taken to scatter every phonon. The conductivity in grains includes 0.18 W/(m K) of tunnelling, which was calculated again with the walls' scattering added to the modes' widths. The values by axis within one grain include tunnelling.", "By the fitted force constants, the lowest optical mode at Γ is 60 cm⁻¹, moving the atoms mostly along b, with 92% of its kinetic energy on Hf; and the lowest mode of the waves that double the cell, at q = (0, 1/2, 1/2), is 41 cm⁻¹, moving the atoms mostly along a, with 80% of its kinetic energy on Hf and 16% on S (14% on S1). A mode can be low because its atoms are heavy, so these shares needn't show which atom is held most loosely.", "A separate calculation of its harmonic spectrum, by frozen waves, found no imaginary mode at its own wavevectors.", "The remaining notes are on the crystal's structure and ground state.", "Without a U, the gap in r²SCAN of a compound with moments on an open d shell can be several times too narrow."]}, "run_times": {"this_property": ["Drawing of randomly displaced supercells: 3 s on 4 vCPUs (AMD EPYC).", "r²SCAN single point, 54 runs (spin-polarised): from 98 s (84 atoms, 12 k-points) to 12 min (140 atoms, 16 k-points) on 16 vCPUs, summing to 3.8 h.", "PBEsol+U single point, 6 runs (28 atoms, 24 k-points, spin-polarised): 28 to 49 s each on 4 vCPUs (AMD EPYC), summing to 3.6 min.", "PBEsol+U single point, 2 runs (28 atoms, spin-polarised): 29 s (72 k-points) and 64 s (128 k-points) on 16 vCPUs.", "PBEsol+U search for the lowest filling of the orbitals (28 atoms, 4 k-points, spin-polarised, light settings): 15 s on 4 vCPUs (AMD EPYC).", "PBEsol+U relaxation (28 atoms, 36 k-points, spin-polarised, 5 steps): 28 s on 16 vCPUs (AMD EPYC).", "PBEsol+U single point with band energies, 3 runs (28 atoms, 72 k-points, spin-polarised): from 21 s (bands at 4 k-points) to 47 s (bands at 70 k-points) on 16 vCPUs (AMD EPYC), summing to 1.7 min.", "phono3py and FourPhonon, phonon Boltzmann transport with three-phonon scattering and randomly sampled four-phonon processes, after a fit of force constants to given forces (14 atoms, 490 three-phonon q-points): 3.9 min on 16 vCPUs (AMD EPYC).", "Together these used 63 vCPU-hours."]}}